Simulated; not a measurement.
{"formula": "HfGa7", "space_group": "Fm-3m", "property": "electric field gradients and quadrupole couplings", "method": {"name": "r²SCAN", "program": "dft", "known_error": "In our tests on 74 crystals, 83 quadrupole couplings of various elements lay typically 10% from the measured ones, and within 25% four times in five, though small ones can be far off."}, "notes": ["The gradients are for atoms at rest. Vzz is the tensor's principal value of largest size. A coupling is the size of eQVzz/h, for the isotope's tabulated quadrupole moment Q (Stone, IAEA, INDC(NDS)-0833, 2021). A site's number counts its element's sites in the structure's order.", "Spin–orbit coupling is left out, which can move the gradients at and beside Hf. In our tests it moved some heavy elements' by next to nothing, and Bi's in Bi₂Se₃ by over half."], "values": {"sites": {"Hf": {"Vzz_1e21_V_per_m2": 0.0}, "Ga1": {"Vzz_1e21_V_per_m2": 0.0}, "Ga2": {"Vzz_1e21_V_per_m2": -7.37, "asymmetry": 0.06, "Vzz_axis": "along ⟨110⟩ (towards a neighbouring Hf)", "isotope": "69Ga", "quadrupole_coupling_size_MHz": 30.5, "highest_NQR_line_MHz": 15.3}}}, "structure": {"cell": {"a": 8.223}, "sites": [["Hf", "4a", 0, 0, 0], ["Ga", "4b", 0.5, 0.5, 0.5], ["Ga", "24d", 0, 0.25, 0.25]], "relaxed_in": "r²SCAN", "starting_structure": "a calculated one from the Alexandria database"}, "ground_state": {"method": "r²SCAN", "program": "dft", "energy_above_hull_meV_per_atom": 133, "magnetic_order": "none"}, "notes_on_the_results": {"notes": ["By Löwdin's projections, Ga2's p orbital along the axis of Vzz holds 0.76 electrons, and the two across it 0.60 each on average. These counts move charge from anions to cations, so they compare only between sites with like neighbours, and to about 0.03 electron. In our tests an imbalance of under 0.2 electron followed the gradient poorly."]}, "run_times": {"this_property": ["r²SCAN single point with electric field gradients, 2 runs (8 atoms): 14 s (11×11×11 k-mesh) and 22 s (14×14×14 k-mesh) on 4 vCPUs (AMD EPYC).", "r²SCAN single point (8 atoms, 9×9×9 k-mesh): 11 s on 4 vCPUs (AMD EPYC).", "Together these used 3.1 vCPU-minutes."]}}